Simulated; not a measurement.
{"formula": "LaTe3", "space_group": "Cmcm", "property": "cell", "units": {"volume": "Å³ per atom", "a": "Å", "b": "Å", "c": "Å"}, "notes": ["A calculated cell leaves out zero-point and thermal expansion, unless its method names them.", "The starting structure is a calculated one from the Materials Project, with 8 atoms in the primitive cell.", "A method without structure_from relaxed the crystal itself. Its time sums all of its runs on this crystal, with any search of magnetic orders. A method with structure_from starts from that ground state, whose runs its time leaves out, and so does one with relaxed_again_from, which then relaxes the crystal by its own method. Runs on elements and free atoms, which many crystals share, are mostly left out too. Machines differ, so like runs' times can differ severalfold. K-points are counted before symmetry."], "caution": "Some of these results are doubtful; see the notes after them.", "calculated": {"the local density approximation": [{"method": "LDA", "program": "our DFT code", "values": {"volume": 30.48, "a": 4.332, "b": 25.921, "c": 4.342}, "vCPU_hours": 0.19, "longest_run": "Our DFT code, LDA relaxation (8 atoms, 144 k-points, 7 steps): 31 s on 4 vCPUs (AMD EPYC)"}], "GGAs": [{"method": "AM05", "program": "VASP 6.6.1", "values": {"volume": 32.74, "a": 4.365, "b": 27.508, "c": 4.364}}, {"method": "BLYP", "program": "our DFT code", "caution": "Some of these results are doubtful; see the notes after them.", "values": {"volume": 51.21, "a": 4.545, "b": 39.731, "c": 4.537}, "vCPU_hours": 0.78, "longest_run": "Our DFT code, BLYP relaxation (8 atoms, 144 k-points, 26 steps): 2.4 min on 4 vCPUs (AMD EPYC)", "notes_on_the_results": {"notes": ["Its layers, chains or molecules are all but unbound in this functional, so its volume probably depends on where the relaxation stopped."]}}, {"method": "PBE", "program": "our DFT code", "values": {"volume": 34.47, "a": 4.439, "b": 28.028, "c": 4.432}, "vCPU_hours": 0.22, "longest_run": "Our DFT code, PBE relaxation (8 atoms, 144 k-points, 9 steps): 42 s on 4 vCPUs (AMD EPYC)"}, {"method": "PBEsol", "program": "our DFT code", "values": {"volume": 31.36, "a": 4.398, "b": 26.286, "c": 4.34}, "vCPU_hours": 0.2, "longest_run": "Our DFT code, PBEsol relaxation (8 atoms, 144 k-points, 7 steps): 26 s on 4 vCPUs (AMD EPYC)"}, {"method": "revPBE", "program": "our DFT code", "caution": "Some of these results are doubtful; see the notes after them.", "values": {"volume": 41.05, "a": 4.467, "b": 32.964, "c": 4.46}, "vCPU_hours": 0.64, "longest_run": "Our DFT code, revPBE relaxation (8 atoms, 432 k-points, 14 steps): 89 s on 16 vCPUs (AMD EPYC)", "notes_on_the_results": {"notes": ["Its layers, chains or molecules are all but unbound in this functional, so its volume probably depends on where the relaxation stopped."]}}, {"method": "RPBE", "program": "our DFT code", "caution": "Some of these results are doubtful; see the notes after them.", "values": {"volume": 39.17, "a": 4.478, "b": 31.306, "c": 4.471}, "vCPU_hours": 0.35, "longest_run": "Our DFT code, RPBE relaxation (8 atoms, 144 k-points, 11 steps): 56 s on 4 vCPUs (AMD EPYC)"}], "GGAs with dispersion forces": [{"method": "BEEF-vdW", "program": "VASP 6.6.1", "values": {"volume": 33.84, "a": 4.461, "b": 27.208, "c": 4.461}}, {"method": "optB86b-vdW", "program": "VASP 6.6.1", "values": {"volume": 32.03, "a": 4.41, "b": 26.345, "c": 4.411}}, {"method": "optB88-vdW", "program": "VASP 6.6.1", "values": {"volume": 32.9, "a": 4.443, "b": 26.663, "c": 4.444}}, {"method": "PBE+D3", "program": "our DFT code", "values": {"volume": 31.15, "a": 4.37, "b": 26.034, "c": 4.381}, "vCPU_hours": 0.2, "longest_run": "Our DFT code, PBE+D3 relaxation (8 atoms, 144 k-points, 7 steps): 30 s on 4 vCPUs (AMD EPYC)"}, {"method": "rev-vdW-DF2", "program": "VASP 6.6.1", "values": {"volume": 32.11, "a": 4.414, "b": 26.363, "c": 4.415}}, {"method": "revPBE+D3", "program": "our DFT code", "values": {"volume": 30.34, "a": 4.348, "b": 25.61, "c": 4.36}, "vCPU_hours": 0.2, "longest_run": "Our DFT code, revPBE+D3 relaxation (8 atoms, 144 k-points, 7 steps): 22 s on 4 vCPUs (AMD EPYC)"}, {"method": "rVV10", "program": "VASP 6.6.1", "values": {"volume": 33.78, "a": 4.485, "b": 26.866, "c": 4.485}}, {"method": "vdW-DF-cx", "program": "VASP 6.6.1", "values": {"volume": 31.36, "a": 4.39, "b": 26.057, "c": 4.386}}, {"method": "vdW-DF2", "program": "VASP 6.6.1", "values": {"volume": 36.76, "a": 4.597, "b": 27.836, "c": 4.597}}, {"method": "vdW-DF3-opt2", "program": "VASP 6.6.1", "values": {"volume": 31.88, "a": 4.407, "b": 26.253, "c": 4.408}}], "meta-GGAs": [{"method": "LAK", "program": "VASP 6.6.1", "values": {"volume": 35.17, "a": 4.505, "b": 27.965, "c": 4.467}}, {"method": "MS2", "program": "VASP 6.6.1", "values": {"volume": 32.1, "a": 4.37, "b": 26.886, "c": 4.372}}, {"method": "revTPSS", "program": "VASP 6.6.1", "values": {"volume": 32.05, "a": 4.395, "b": 26.544, "c": 4.396}}, {"method": "r²SCAN", "program": "our DFT code", "values": {"volume": 33.36, "a": 4.451, "b": 27.229, "c": 4.405}, "vCPU_hours": 0.34, "longest_run": "Our DFT code, r²SCAN relaxation (8 atoms, 495 k-points, 7 steps): 24 s on 16 vCPUs (AMD EPYC)"}, {"method": "r²SCAN", "program": "VASP 6.6.1", "values": {"volume": 33.32, "a": 4.418, "b": 27.303, "c": 4.42}}, {"method": "r²SCAN+D3", "program": "our DFT code", "values": {"volume": 32.25, "a": 4.426, "b": 26.62, "c": 4.38}, "vCPU_hours": 0.37, "longest_run": "Our DFT code, r²SCAN+D3 relaxation (8 atoms, 495 k-points, 7 steps): 43 s on 16 vCPUs (Intel Xeon)"}, {"method": "r²SCAN+D4", "program": "our DFT code", "values": {"volume": 32.61, "a": 4.402, "b": 26.785, "c": 4.425}, "vCPU_hours": 0.3, "longest_run": "Our DFT code, r²SCAN+D4 relaxation (8 atoms, 336 k-points, 7 steps): 22 s on 16 vCPUs (Intel Xeon)"}, {"method": "r²SCAN+rVV10", "program": "our DFT code", "values": {"volume": 32.33, "a": 4.432, "b": 26.629, "c": 4.384}, "vCPU_hours": 0.36, "longest_run": "Our DFT code, r²SCAN+rVV10 relaxation (8 atoms, 495 k-points, 7 steps): 30 s on 16 vCPUs (Intel Xeon)"}, {"method": "SCAN", "program": "VASP 6.6.1", "values": {"volume": 32.88, "a": 4.396, "b": 27.224, "c": 4.396}}], "hybrid functionals": [{"method": "B3LYP", "program": "our DFT code", "caution": "Some of these results are doubtful; see the notes after them.", "values": {"volume": 43.6, "a": 4.489, "b": 34.611, "c": 4.49}, "vCPU_hours": 15, "longest_run": "Our DFT code, B3LYP relaxation (8 atoms, 60 k-points, 15 steps): 38 min on 16 vCPUs (AMD EPYC)", "notes_on_the_results": {"notes": ["Its layers, chains or molecules are all but unbound in this functional, so its volume probably depends on where the relaxation stopped."]}}, {"method": "HSE06+D3", "program": "our DFT code", "values": {"volume": 29.97, "a": 4.345, "b": 25.471, "c": 4.334}, "vCPU_hours": 2.2, "longest_run": "Our DFT code, HSE06+D3 relaxation (8 atoms, 60 k-points, 6 steps): 7.3 min on 16 vCPUs (AMD EPYC)"}, {"method": "HSEsol", "program": "our DFT code", "values": {"volume": 31.46, "a": 4.388, "b": 26.309, "c": 4.361}, "vCPU_hours": 3.3, "longest_run": "Our DFT code, HSEsol relaxation (8 atoms, 60 k-points, 6 steps): 12 min on 16 vCPUs (Intel Xeon)"}, {"method": "PBE0", "program": "our DFT code", "values": {"volume": 33.22, "a": 4.429, "b": 27.316, "c": 4.394}, "vCPU_hours": 2.6, "longest_run": "Our DFT code, PBE0 relaxation (8 atoms, 60 k-points, 5 steps): 8.7 min on 16 vCPUs (AMD EPYC)"}, {"method": "r²SCAN0", "program": "our DFT code", "values": {"volume": 32.94, "a": 4.431, "b": 27.042, "c": 4.398}, "vCPU_hours": 2.1, "longest_run": "Our DFT code, r²SCAN0 relaxation (8 atoms, 60 k-points, 5 steps): 6.8 min on 16 vCPUs (AMD EPYC)"}, {"method": "r²SCANh", "program": "our DFT code", "values": {"volume": 33.21, "a": 4.446, "b": 27.066, "c": 4.416}, "vCPU_hours": 3.2, "longest_run": "Our DFT code, r²SCANh relaxation (8 atoms, 60 k-points, 5 steps): 11 min on 16 vCPUs (Intel Xeon)"}]}, "without_a_value": [{"methods": ["OFR2 in VASP"], "why": "Our set-up doesn't run it."}], "notes_on_the_results": {"notes_on_several_methods": [{"methods": ["BLYP", "revPBE", "RPBE", "B3LYP"], "note": "Its relaxation moved far from the starting structure, so its bonding may differ from the real crystal's."}]}}